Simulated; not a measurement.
{"step": "MoBr4* + SiI3* → MoBr3* + SiBrI3*", "face": "tetragonal MoSi₂(112)", "about": "Part of a network of reactions for the thermal atomic layer deposition of MoSi2 on itself. The slab was cut from the crystal at rev-vdW-DF2's lattice (a = 3.215, c = 7.867 Å), and is 8.3 Å thick, with its lowest 57% of atoms held and Si outermost. In rev-vdW-DF2 it had the lowest surface energy of 19 endings of 9 low-index faces that aren't polar, each in its smallest cell, at chemical potentials midway between those of the film's equilibria with its two neighbouring solids. In rev-vdW-DF2's tests of this slab with Cl, CO and an adatom, a finer k-mesh than the energies' moved an energy of adsorption by up to 0.02 eV (1.8%), a wider cell (where the site was the same) by 0.03 eV (2.3%), and more held layers by 0.09 eV (7.4%), where the percentages are of those energies' mean size. Its outer atoms shift off their symmetric places, in patterns that lie within 0.02 eV a cell of one another. The film is taken to be this form of the crystal, though it may grow in another, or be amorphous.", "method": "Plane-wave PAW DFT in our DFT code. rev-vdW-DF2 made the structures and vibrations, from starts that learned potentials proposed, and r²SCAN+rVV10, optB88-vdW and RPBE are single points on those structures. optB88-vdW is close kin to rev-vdW-DF2, so their agreement shows little, and RPBE has no dispersion, so it binds large fragments too weakly. A star marks what is adsorbed. Each fragment is alone in its cell on a clean face, where a film that grows is crowded and rough. Energies are electronic, with no zero-point energy unless they say so. The slab is Mo24Si60, with its lowest 48 atoms held, in a cell of 1.24 nm² by 30 Å, with a dipole correction. Its k-mesh is 2×2 shifted for structures and 3×3 for energies, which are extrapolated from a Gaussian smearing of 0.2 eV. Each energy had a search for lower electronic states. rev-vdW-DF2's also tested for a magnet, and the other methods have spin only where it found one. Wavenumbers are with the slab held still, so by the reduced mass the stretch of a bond to one of its atoms is too low, by up to about half where that atom is much the lighter. Reactants and products are each at their lowest found, and apart, from runs that aren't among those timed here. For a metal complex that any cycle doses, a whole silane, H2, O2, O3 and N2O, that is only among the forms in which it lands from the gas. Atoms count as bonded within 1.22 times the sum of their covalent radii plus 0.1 Å, and hollows of different stacking aren't told apart.", "search": "The learned potential PET-MAD began 18 scans and 40 guesses with the bonds half made, and refined the lowest, which it also tried at 24 other places. Another learned potential climbed from 32 copies of the lowest tops. DFT tried 2 of the lowest paths, and a lower one may exist. Moves between sites and conformers are taken to be faster than the step. One calculator jumped between all these structures, which is the likely cause of any warning on its trajectory's energy.", "known_errors": ["Against 15 barriers of small molecules on Ru, Rh, Ir and NiAl, derived from measurements (three are those of functionals that match molecular beams, one of them RPBE), the mean absolute error was 0.41 eV (46% of the mean size) in rev-vdW-DF2, 0.50 (55%) in r²SCAN+rVV10, 0.35 (39%) in optB88-vdW and 0.16 (18%) in RPBE. On average rev-vdW-DF2 put the 7 from the gas 0.56 eV (77%) too low, the 5 splittings on the surface 0.29 eV (31%) too low and the 3 recombinations 0.28 eV (22%) too high. In rev-vdW-DF2, 29 differences between them of over 0.2 eV (0.87 on average) were 58% off, and 86% had the right sign. So rev-vdW-DF2 missed our pass mark (0.2 eV and 25%, with differences under 50% off and 85% right in sign). RPBE met it. Trends between faces are barely tested. No measured case had a halogen, a precursor or a large ligand, or was on Mo or a silicide.", "In all 26 whole reactions that were checked against tabulated enthalpies (of metal halides, carbonyls and RuO₄), all four methods put the way from the gaseous precursor to the film too far uphill, by a mean 1.6 to 1.9 eV a molecule (47% to 57% of the mean size). Their spread doesn't show this error, and how it's shared among the steps is unknown.", "A random 162 steps were searched again on PET-MAD alone, about three times as hard and from another seed. In rev-vdW-DF2 its top was over 0.1 eV lower (about 14% of a typical barrier) in 24, and that much higher in 11. Only 10 of the lower ones were converged saddles that lead to the products, and those were at most 0.5 eV lower.", "As a test of the program alone, VASP made r²SCAN+rVV10 single points on the same structures for 1099 steps of smaller fragments without spin. Its barriers differed from our DFT code's by a mean 0.004 eV (0.6% of their mean size), and by at most 0.03."], "outcome": "On the lowest proposed path DFT couldn't converge this step's saddle, so the barrier is only an estimate, which may be too high or too low. The top is no stationary point: DFT relaxed it with its reacting coordinates held where PET-MAD's path was highest, and with springs on any other bond within the adsorbate that was about to part. Its distances from the slab were held too, as a first relaxation slid away from that point or was otherwise unsound. ", "reaction_energy_eV": {"rev-vdW-DF2": -0.47, "r²SCAN+rVV10": -0.33, "optB88-vdW": -0.31, "RPBE": -0.61, "range": "0.30 eV, 70% of their mean size (0.16 eV without RPBE)", "signs": "agree"}, "in_rev-vdW-DF2": {"apart": {"MoBr4*": "Mo to 1 Mo and 2 Si; Br to 1 Si (×4)", "SiI3*": "Si to 1 Si", "MoBr3*": "Mo to 2 Mo and 5 Si; Br to 1 Si (×3)", "SiBrI3*": "I to 1 Si"}, "at_the_top": {"bonds_to_the_slab_Å": {"Mo1–Si(s)": [2.43, 2.5], "Br2–Si(s)": [2.45], "Br3–Si(s)": [2.58], "Br5–Si(s)": [2.29], "I6–Si(s)": [2.58], "I8–Si(s)": [2.89]}, "own_bonds_Å": {"Mo1–Br2": 2.6, "Mo1–Br3": 2.6, "Mo1–Br4": 2.64, "Mo1–Si7": 2.56, "Br4–Si7": 2.65, "I6–Si7": 2.93, "Si7–I8": 2.72, "Si7–I9": 2.52}, "bader_charge_e": -1.48, "bader_charges_e": {"Mo1": 0.74, "Br2": -0.5, "Br3": -0.45, "Br4": -0.45, "Br5": -0.63, "I6": -0.33, "Si7": 0.79, "I8": -0.3, "I9": -0.34}, "work_function_eV": {"clean": 4.58, "with_it": 5.16}, "moment_of_the_cell_μB": 1.76, "largest_move_of_a_slab_atom_Å": 0.41, "wavenumbers_cm-1": "28i 10 27 31 35 38 46 50 53 57 59 67 73 81 92 108 114 120 132 146 162 170 180 197 224 243 355", "structure_Å": "Mo1 0.00 0.00 1.83; Br2 2.26 1.28 1.96; Br3 -1.56 2.00 2.38; Br4 0.44 0.16 4.43; Br5 -3.63 -1.82 2.41; I6 -0.90 -4.86 2.52; Si7 -0.10 -2.14 3.23; I8 2.55 -2.69 2.90; I9 -0.73 -2.96 5.52; Si(s) 0.24 -1.29 -0.30; Si(s) -0.61 1.52 0.03; Si(s) 3.26 1.85 -0.21; Si(s) -3.62 -1.94 0.13; Si(s) -0.39 -5.20 0.01; Si(s) 2.81 -2.11 0.07"}}, "notes": ["SiBrI3* is taken as it lands from the gas, with no full bond from its Si to the slab. A form with one may be much lower, and may be the one in which it lands on another face."], "run_times": ["a search for a fragment's poses with the learned potential PET-MAD (89 atoms): 1,270 s on 16 vCPUs (AMD EPYC).", "a search for a step's saddles with the learned potential PET-MAD (93 atoms): 2,192 s on 16 vCPUs (Intel Xeon).", "rev-vdW-DF2 search for a saddle and its ends in our DFT code, with the learned potential PET-MAD choosing the steps, 2 runs (93 atoms): 2,596 to 5,840 s each on 16 vCPUs (AMD EPYC).", "rev-vdW-DF2 relaxation of a slab in our DFT code (84 atoms): 23 s on 16 vCPUs (AMD EPYC).", "rev-vdW-DF2 single point on a slab in our DFT code, with a search for lower electronic states, 3 runs (84 to 93 atoms): 53 to 310 s each on 16 vCPUs (AMD EPYC, Intel Xeon).", "r²SCAN+rVV10 single point on a slab in our DFT code, with a search for lower electronic states, 2 runs (84 to 93 atoms): 303 to 822 s each on 16 vCPUs (Intel Xeon).", "optB88-vdW single point on a slab in our DFT code, with a search for lower electronic states, 2 runs (84 to 93 atoms): 39 to 502 s each on 16 vCPUs (AMD EPYC, Intel Xeon).", "RPBE single point on a slab in our DFT code, with a search for lower electronic states, 2 runs (84 to 93 atoms): 65 to 250 s each on 16 vCPUs (Intel Xeon).", "searches for saddles and their ends with a learned potential, and not DFT (93 atoms): 47 s on one shared H100.", "rev-vdW-DF2 relaxation of a held top in our DFT code, with the learned potential PET-MAD choosing the steps (93 atoms): 130 s on 16 vCPUs (AMD EPYC).", "rev-vdW-DF2 force constants of an adsorbate by finite differences in our DFT code, 2 runs (93 atoms): 474 to 1,425 s each on 16 vCPUs (AMD EPYC)."]}